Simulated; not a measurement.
{"formula": "RuBr3", "space_group": "P6_3/mcm", "property": "a calculation that gave no result", "of": {"calculation": "the phonons' Boltzmann equation", "settings": {"functional": "r2SCAN", "temperature": 300, "grain": 100}}, "method": {"name": "the phonons' Boltzmann equation, for the crystal as relaxed in r²SCAN+rVV10", "program": "dft"}, "notes": ["The remaining notes are on the crystal's structure and ground state.", "A measured crystal that otherwise matches it is reported with a distortion to a lower symmetry, which the calculated one lacks.", "Without a U, r²SCAN+rVV10 can turn an insulating oxide or halide with moments into a metal.", "r²SCAN+rVV10 can give a metal moments that are too large, or that the real one lacks, and can choose the wrong order."], "caution": "The crystal's structure or ground state is in some doubt; see the notes after the results.", "structure": {"cell": {"a": 6.435, "c": 5.809}, "sites": [["Ru", "2b", 0, 0, 0], ["Br", "6g", 0.3154, 0, 0.25]], "relaxed_in": "r²SCAN+rVV10", "starting_structure": "a calculated one from the Materials Project"}, "ground_state": {"method": "r²SCAN+rVV10", "program": "dft", "energy_above_hull_meV_per_atom": 0, "magnetic_order": "ferromagnetic", "kind_of_order_is_decided_in_this_method": false}, "notes_on_the_results": {"notes": ["The conductivity isn't settled, since in 2 of the first 2 pairs of displaced supercells the electrons settled with other magnetic moments than the crystal's at rest. The supercells have other k-points and another smearing than the ground state, which can change a metal's moments too.", "The remaining notes are on the crystal's structure and ground state.", "The magnetic order is undecided, since a rougher run with opposed spins, which are slight within the atomic spheres, ended near or below parallel spins and wasn't followed up."]}, "run_times": {"this_calculation": ["Drawing of randomly displaced supercells: 1 s on 4 vCPUs (AMD EPYC).", "r²SCAN+rVV10 single point, 4 runs (spin-polarised): from 21 s (24 atoms, 3×3×3 k-mesh) to 42 s (40 atoms, 16 k-points) on 16 vCPUs (AMD EPYC), summing to 2.1 min.", "Together these used 34 vCPU-minutes."]}}